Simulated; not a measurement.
{"formula": "Sc2Rh2Ga", "space_group": "Immm", "property": "Bader charges", "method": {"name": "r²SCAN, with Bader's analysis of the density", "program": "our DFT code", "known_error": "In our tests on over 100 crystals, our DFT code's and VASP's mean charges of an element differed by 0.01 e in the median, and by about 0.3 e at most, in perchlorates, where our DFT code's match a calculation with all the electrons."}, "notes": ["A Bader charge is not an oxidation state: in a salt it's usually smaller, and in an alloy it also counts how the atoms share the space.", "Our own script averages the atoms' charges, and gives any maximum of the density on a bond between two like atoms of a non-metal or metalloid to those atoms.", "Electrons between the atoms, as in an electride, count as an atom's unless the density has a maximum there."], "values": {"mean_charges_e": {"Sc": 1.58, "Rh": -1.56, "Ga": -0.04}, "mean_basin_volumes_Å3": {"Sc": 11.2, "Rh": 23.9, "Ga": 17.0}}, "structure": {"cell": {"a": 4.068, "b": 5.616, "c": 7.634}, "sites": [["Sc", "4i", 0, 0, 0.2987], ["Rh", "4g", 0, 0.2621, 0], ["Ga", "2b", 0, 0.5, 0.5]], "relaxed_in": "r²SCAN", "starting_structure": "a calculated one from the Alexandria database"}, "ground_state": {"method": "r²SCAN", "program": "our DFT code", "energy_above_hull_meV_per_atom": 71, "magnetic_order": "none"}, "run_times": {"this_property": ["Our DFT code, r²SCAN single point with Bader charges (5 atoms, 1,152 k-points): 12 s on 4 vCPUs (AMD EPYC)."]}}